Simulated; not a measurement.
{"formula": "TiVSb", "space_group": "Pmmn", "property": "magnetic moments under pressure", "method": {"name": "r²SCAN, from cells of slightly less and more volume with the shape and atoms relaxed, at 0 K", "program": "dft", "known_error": "In our tests of r²SCAN on three strongly magnetic metals, the net moment's fall with pressure was within 12% of the measured one in two of them, but three times too small in YFe₂, and in 29 crystals whose d ln m/d ln V was 1 or more, another meta-GGA found no magnetic order in half, and typically differed by a factor of two in the rest."}, "notes": ["r²SCAN can give V, Cr or Mn moments that are too large, or that the real metal lacks, and may then make it far too soft. In one test, on ten metals in which a third or more of the atoms were of those elements and had at least 1 μB, three bulk moduli were 24 to 43% below the measured ones, and the rest within 18%.", "The values leave out spin–orbit coupling.", "The remaining notes are on the crystal's structure and ground state.", "r²SCAN's large moments on V made several metals' volumes over 5% too large in our tests."], "caution": "The crystal's structure or ground state is in some doubt; see the notes after the results.", "structure": {"origin_choice": 2, "cell": {"a": 3.607, "b": 4.18, "c": 7.129}, "sites": [["Ti", "2a", 0.25, 0.25, 0.1644], ["V", "2b", 0.25, 0.75, 0.5168], ["Sb", "2a", 0.25, 0.25, 0.7743]], "relaxed_in": "r²SCAN", "starting_structure": "a calculated one from the Alexandria database"}, "values": {"log_moment_slope_with_log_volume": 3.78, "hydrostatic_bulk_modulus_GPa": 99.3}, "ground_state": {"method": "r²SCAN", "program": "dft", "energy_above_hull_meV_per_atom": 20, "magnetic_order": "antiferromagnetic"}, "notes_on_the_results": {"notes": ["With 2% less and more volume (steps of 0.02 in ln V), and the shape and atoms relaxed, in the same magnetic order, the pressure changes by +2.08 and −1.89 GPa, which is a bulk modulus of 99.3 GPa. Each 1% of volume changes a by 0.53%, b by 0.22% and c by 0.25%.", "The integral of the spin density's size, which is 0.83 μB per atom, changes by −7.74% when squeezed and by +7.37% when stretched, so d ln m/d ln V is 3.78.", "The remaining notes are on the crystal's structure and ground state.", "Only some starts reach its moments, and DFT often gives such a metal moments that the real one lacks, so this one's may not be real."]}, "run_times": {"this_property": ["r²SCAN relaxation in a fixed cell, 8 runs (6 atoms, 800 k-points, spin-polarised): from 29 s (2 steps) to 79 s (4 steps) on 16 vCPUs (Intel Xeon), summing to 6.4 min."]}}